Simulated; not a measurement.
{"formula": "AlV4S8", "space_group": "F-43m", "property": "formation and cohesive energy", "units": {"formation energy": "eV per atom", "cohesive energy": "eV per atom"}, "notes": ["These energies are for 0 K, without zero-point motion, and without spin–orbit coupling unless their method names it.", "The starting structure is a calculated one from the Materials Project, with 13 atoms in the primitive cell.", "Each ground state has the lowest of a few collinear magnetic orders, which needn't be the real crystal's.", "A method without structure_from relaxed the crystal itself. Its time sums all of its runs on this crystal, with any search of magnetic orders. A method with structure_from starts from that ground state, whose runs its time leaves out, and so does one with relaxed_again_from, which then relaxes the crystal by its own method. Runs on elements and free atoms, which many crystals share, are mostly left out too. Machines differ, so like runs' times can differ severalfold. K-points are counted before symmetry."], "notes_on_several_methods": [{"methods": ["BLYP", "PBE", "PBEsol in VASP 6.6.1", "revPBE", "RPBE", "BEEF-vdW", "optB86b-vdW", "optB88-vdW", "PBE+D3", "rev-vdW-DF2", "revPBE+D3", "rVV10", "vdW-DF-cx", "vdW-DF2", "vdW-DF3-opt2", "r²SCAN", "r²SCAN+D3", "r²SCAN+D4", "r²SCAN+rVV10", "SCAN"], "note": "The ground state's runs didn't search the filling of the open d or f shell, so a state of lower energy, perhaps with a gap, may have been missed."}], "calculated": {"the local density approximation": [{"method": "LDA", "program": "our DFT code", "notes": ["Its PAW files were made for PBE, and in tests two programs' LDA formation energies typically differed by 0.01 eV per atom, and by 0.02 in oxides."], "values": {"formation energy": -1.11}, "magnetic_order": "none", "vCPU_hours": 0.3, "longest_run": "Our DFT code, LDA single point (26 atoms, 108 k-points, spin-polarised, light settings): 65 s on 4 vCPUs (Intel Xeon)"}], "GGAs": [{"method": "BLYP", "program": "our DFT code", "values": {"formation energy": -1.029}, "magnetic_order": "ferromagnetic", "vCPU_hours": 0.95, "longest_run": "Our DFT code, BLYP single point (13 atoms, 5×5×5 k-mesh, spin-polarised, light settings): 55 s on 4 vCPUs (Intel Xeon)"}, {"method": "PBE", "program": "our DFT code", "values": {"formation energy": -0.997}, "magnetic_order": "ferromagnetic, undecided", "vCPU_hours": 1.5, "longest_run": "Our DFT code, PBE single point (26 atoms, 108 k-points, spin-polarised, light settings): 60 s on 16 vCPUs (Intel Xeon)"}, {"method": "PBEsol", "program": "our DFT code", "values": {"formation energy": -1.061}, "magnetic_order": "none", "vCPU_hours": 0.62, "longest_run": "Our DFT code, PBEsol relaxation (13 atoms, 6×6×6 k-mesh, spin-polarised, 6 steps): 54 s on 16 vCPUs (Intel Xeon)"}, {"method": "PBEsol", "program": "VASP 6.6.1", "values": {"formation energy": -1.056}, "magnetic_order": "ferromagnetic, undecided"}, {"method": "revPBE", "program": "our DFT code", "values": {"formation energy": -0.925}, "magnetic_order": "ferromagnetic", "vCPU_hours": 1.3, "longest_run": "Our DFT code, revPBE relaxation (13 atoms, 6×6×6 k-mesh, spin-polarised, 6 steps): 74 s on 16 vCPUs (Intel Xeon)"}, {"method": "RPBE", "program": "our DFT code", "values": {"formation energy": -0.915}, "magnetic_order": "ferromagnetic", "vCPU_hours": 0.84, "longest_run": "Our DFT code, RPBE single point (13 atoms, 5×5×5 k-mesh, spin-polarised, light settings): 48 s on 4 vCPUs (Intel Xeon)"}], "GGAs with dispersion forces": [{"method": "BEEF-vdW", "program": "VASP 6.6.1", "values": {"formation energy": -1.001}, "magnetic_order": "ferromagnetic"}, {"method": "optB86b-vdW", "program": "VASP 6.6.1", "values": {"formation energy": -1.089}, "magnetic_order": "ferrimagnetic, undecided", "notes_on_the_results": {"notes": ["Its ground state is ferrimagnetic by opposed spins, unequal in size or number, on sites that are all alike in the starting structure."]}}, {"method": "optB88-vdW", "program": "VASP 6.6.1", "values": {"formation energy": -1.123}, "magnetic_order": "ferromagnetic"}, {"method": "PBE+D3", "program": "our DFT code", "values": {"formation energy": -1.039}, "magnetic_order": "ferromagnetic", "vCPU_hours": 2.1, "longest_run": "Our DFT code, PBE+D3 single point with band energies (13 atoms, 432 k-points, bands at 542 k-points, spin-polarised): 72 s on 16 vCPUs (AMD EPYC)"}, {"method": "rev-vdW-DF2", "program": "VASP 6.6.1", "values": {"formation energy": -1.089}, "magnetic_order": "ferrimagnetic, undecided", "notes_on_the_results": {"notes": ["Its ground state is ferrimagnetic by opposed spins, unequal in size or number, on sites that are all alike in the starting structure."]}}, {"method": "revPBE+D3", "program": "our DFT code", "values": {"formation energy": -1.043}, "magnetic_order": "ferromagnetic", "vCPU_hours": 1.8, "longest_run": "Our DFT code, revPBE+D3 single point (13 atoms, 6×6×6 k-mesh, spin-polarised, light settings): 1.7 min on 4 vCPUs (Intel Xeon)"}, {"method": "rVV10", "program": "VASP 6.6.1", "values": {"formation energy": -1.037}, "magnetic_order": "ferromagnetic, undecided"}, {"method": "vdW-DF-cx", "program": "VASP 6.6.1", "values": {"formation energy": -1.087}, "magnetic_order": "ferromagnetic, undecided"}, {"method": "vdW-DF2", "program": "VASP 6.6.1", "values": {"formation energy": -1.11}, "magnetic_order": "ferromagnetic"}, {"method": "vdW-DF3-opt2", "program": "VASP 6.6.1", "values": {"formation energy": -1.097}, "magnetic_order": "ferromagnetic, undecided"}], "meta-GGAs": [{"method": "LAK", "program": "VASP 6.6.1", "values": {"formation energy": -1.213}, "magnetic_order": "ferromagnetic", "notes_on_the_results": {"notes": ["Its formation energy is from fcc Al (space group Fm-3m), bcc V (space group Im-3m, antiferromagnetic in LAK, unlike the real metal) and orthorhombic S₈ (space group Fddd)."]}}, {"method": "MS2", "program": "VASP 6.6.1", "values": {"formation energy": -1.155}, "magnetic_order": "ferromagnetic"}, {"method": "r²SCAN", "program": "our DFT code", "values": {"formation energy": -1.207, "cohesive energy": 4.74}, "magnetic_order": "ferromagnetic", "vCPU_hours": 0.93, "longest_run": "Our DFT code, r²SCAN relaxation (26 atoms, 96 k-points, spin-polarised, 10 steps): 71 s on 16 vCPUs (AMD EPYC)"}, {"method": "r²SCAN", "program": "VASP 6.6.1", "values": {"formation energy": -1.215, "cohesive energy": 4.72}, "magnetic_order": "ferromagnetic"}, {"method": "r²SCAN+D3", "program": "our DFT code", "values": {"formation energy": -1.213}, "magnetic_order": "ferromagnetic", "vCPU_hours": 0.7, "longest_run": "Our DFT code, r²SCAN+D3 single point (13 atoms, 5×5×5 k-mesh, spin-polarised, light settings): 34 s on 4 vCPUs (AMD EPYC)"}, {"method": "r²SCAN+D4", "program": "our DFT code", "values": {"formation energy": -1.232}, "magnetic_order": "ferromagnetic", "vCPU_hours": 1.2, "longest_run": "Our DFT code, r²SCAN+D4 relaxation (26 atoms, 96 k-points, spin-polarised, 12 steps): 69 s on 16 vCPUs (AMD EPYC)"}, {"method": "r²SCAN+rVV10", "program": "our DFT code", "values": {"formation energy": -1.226, "cohesive energy": 4.93}, "magnetic_order": "ferromagnetic", "vCPU_hours": 0.76, "longest_run": "Our DFT code, r²SCAN+rVV10 single point (26 atoms, 216 k-points, spin-polarised): 26 s on 16 vCPUs (AMD EPYC)"}, {"method": "SCAN", "program": "VASP 6.6.1", "values": {"formation energy": -1.208}, "magnetic_order": "ferromagnetic", "notes_on_the_results": {"notes": ["Its formation energy is from fcc Al (space group Fm-3m), bcc V (space group Im-3m, ferromagnetic in SCAN, unlike the real metal) and orthorhombic S₈ (space group Fddd)."]}}], "hybrid functionals": [{"method": "HSE06", "program": "our DFT code", "values": {"formation energy": -1.279}, "magnetic_order": "ferromagnetic", "vCPU_hours": 99, "longest_run": "Our DFT code, HSE06 relaxation (26 atoms, 32 k-points, spin-polarised, 18 steps): 2.3 h on 32 vCPUs (AMD EPYC)", "notes_on_the_results": {"notes": ["Its formation energy is from fcc Al (space group Fm-3m), bcc V (space group Im-3m, ferromagnetic in the lowest state that our search found in HSE06, unlike the real metal; the moments lower it by about 35 meV per atom) and orthorhombic S₈ (space group Fddd)."]}}, {"method": "HSE06+D3", "program": "our DFT code", "values": {"formation energy": -1.262}, "magnetic_order": "ferromagnetic", "vCPU_hours": 128, "longest_run": "Our DFT code, HSE06+D3 relaxation (26 atoms, 32 k-points, spin-polarised, 10 steps): 3.0 h on 32 vCPUs (Intel Xeon)", "notes_on_the_results": {"notes": ["Its formation energy is from fcc Al (space group Fm-3m), bcc V (space group Im-3m, ferromagnetic in the lowest state that our search found in HSE06+D3, unlike the real metal; the moments lower it by about 35 meV per atom) and orthorhombic S₈ (space group Fddd)."]}}, {"method": "HSEsol", "program": "our DFT code", "values": {"formation energy": -1.29}, "magnetic_order": "ferromagnetic", "vCPU_hours": 117, "longest_run": "Our DFT code, HSEsol relaxation (26 atoms, 32 k-points, spin-polarised, 9 steps): 89 min on 32 vCPUs (Intel Xeon)", "notes_on_the_results": {"notes": ["Its formation energy is from fcc Al (space group Fm-3m), bcc V (space group Im-3m, ferromagnetic in the lowest state that our search found in HSEsol, unlike the real metal) and orthorhombic S₈ (space group Fddd)."]}}, {"method": "r²SCAN0", "program": "our DFT code", "values": {"formation energy": -1.48}, "magnetic_order": "antiferromagnetic, undecided", "vCPU_hours": 162, "longest_run": "Our DFT code, r²SCAN0 relaxation (26 atoms, 32 k-points, spin-polarised, 19 steps): 3.1 h on 32 vCPUs (AMD EPYC)", "notes_on_the_results": {"notes": ["Its relaxed structure has space group Pmn2_1.", "Its formation energy is from fcc Al (space group Fm-3m), bcc V (space group Im-3m, ferromagnetic in the lowest state that our search found in r²SCAN0, unlike the real metal) and orthorhombic S₈ (space group Fddd)."]}}]}, "without_a_value": [{"methods": ["PBE+U in our DFT code"], "why": "It ran, and gave no value of this that we count."}, {"methods": ["AM05 in VASP"], "why": "It ran, and gave no value of this that we count. Its report says: Elemental S couldn't be calculated in AM05, so there is no formation energy."}, {"methods": ["r²SCAN in ABINIT"], "why": "It gave no result. It was stopped before it finished."}, {"methods": ["revTPSS in VASP", "r²SCAN-L in VASP"], "why": "It gave no result. The electrons settled in another state when the bands were calculated."}]}